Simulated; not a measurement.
{"series": "Permittivity and gap: anatase TiO₂ with 2 Y for Ti and 1 M for Ti in 16 formula units, in the lowest arrangement found, stress-free", "what_changes": "M", "about": "These values are gathered from the members' own records, and the series may have further members that aren't given here. A pair of members is compared in the methods that have both. The methods disagree on it if two put it in opposite orders, each by more than any stated margin, and it's otherwise too close to tell if one is within that margin. Signs are counted likewise. A percentage is null where the mean size is within the margin. Agreement between methods doesn't show that they're right.", "quantities": [{"quantity": "1000 over the mean static permittivity", "methods_and_checks": ["DFT in VASP at 0 K, in small ordered cells, from structures that the learned potential PET-MAD proposed. Each functional has its own relaxations. A ferroelectric cell's permittivity is that of one frozen domain. So a dopant or strain that makes it more polar can lower it here, and yet raise it at room temperature, by bringing the Curie point nearer. No such permittivity has a check against measurements. Of the checks against measurements that bear on such cells, r²SCAN+rVV10 passed 1 and missed 3, as the members' records say. It missed the check of changes with doping and alloying. A doped cell is one arrangement in one shape of cell, either of which can decide the sign of a change."], "members": [{"member": "Mo", "note": "As the cell repeats, its added Mo and Y atoms form endless rows of sites under 4 Å apart. By formal charges, its ions' shifts give a polarisation in µC/cm² of 7.7 in r²SCAN+rVV10, 7.7 in PBEsol and 6.2 in the LDA. The anatase cell ends in another form in the LDA than in r²SCAN+rVV10 and PBEsol, so their values are for different structures, in which some distances differ by about 0.6 Å or more, even at one volume. Its own record lists a doubt.", "r²SCAN+rVV10": 26.7, "PBEsol": 24.7, "LDA": 24.0}, {"member": "W", "note": "As the cell repeats, its added W and Y atoms form endless rows of sites under 4 Å apart. By formal charges, its ions' shifts give a polarisation in µC/cm² of 6.9 in r²SCAN+rVV10, 6.9 in PBEsol and 6 in the LDA. Its own record lists a doubt.", "r²SCAN+rVV10": 25.9, "PBEsol": 23.9, "LDA": 25.9}], "agreement": {"margin": 0.4, "all methods": {"on_each_member's_sign": {"agree": 2, "disagree": 0}, "on_each_pair's_order": {"agree": 0, "disagree": 1}}, "PBEsol against r²SCAN+rVV10": {"on_each_member's_sign": {"agree": 2, "disagree": 0}, "on_each_pair's_order": {"agree": 1, "disagree": 0}, "mean_difference": -2.0, "mean_absolute_difference_as_percent_of_the_mean_size": 7.6, "mean_absolute_difference_in_changes_between_members_as_percent_of_their_mean_size": 0.0}, "LDA against r²SCAN+rVV10": {"on_each_member's_sign": {"agree": 2, "disagree": 0}, "on_each_pair's_order": {"agree": 0, "disagree": 1}, "mean_difference": -1.35, "mean_absolute_difference_as_percent_of_the_mean_size": 5.1, "mean_absolute_difference_in_changes_between_members_as_percent_of_their_mean_size": 337.5}}}, {"quantity": "the permittivity between fields of ±1 MV/cm along the most polarisable axis", "methods_and_checks": ["DFT in VASP at 0 K, in small ordered cells, from structures that the learned potential PET-MAD proposed. Each functional has its own relaxations. Of the checks against measurements that bear on such cells, r²SCAN+rVV10 passed none and missed 1, as the members' records say. A doped cell is one arrangement in one shape of cell, either of which can decide the sign of a change."], "members": [{"member": "Mo", "note": "As the cell repeats, its added Mo and Y atoms form endless rows of sites under 4 Å apart. The field switches it in the LDA. The anatase cell ends in another form in the LDA than in r²SCAN+rVV10 and PBEsol, so their values are for different structures, in which some distances differ by about 0.6 Å or more, even at one volume. Its own record lists a doubt.", "r²SCAN+rVV10": 47.0, "PBEsol": 50.1, "LDA": 76.5}, {"member": "W", "note": "As the cell repeats, its added W and Y atoms form endless rows of sites under 4 Å apart. The field switches it in the LDA. Its own record lists a doubt.", "r²SCAN+rVV10": 48.4, "PBEsol": 52.1, "LDA": 78.0}], "agreement": {"margin": 1.5, "all methods": {"on_each_member's_sign": {"agree": 2, "disagree": 0}, "on_each_pair's_order": {"agree": 0, "disagree": 0, "too_close_to_tell": 1}}, "PBEsol against r²SCAN+rVV10": {"on_each_member's_sign": {"agree": 2, "disagree": 0}, "on_each_pair's_order": {"agree": 0, "disagree": 0, "too_close_to_tell": 1}, "mean_difference": 3.4, "mean_absolute_difference_as_percent_of_the_mean_size": 7.1, "mean_absolute_difference_in_changes_between_members_as_percent_of_their_mean_size": null}, "LDA against r²SCAN+rVV10": {"on_each_member's_sign": {"agree": 2, "disagree": 0}, "on_each_pair's_order": {"agree": 0, "disagree": 0, "too_close_to_tell": 1}, "mean_difference": 29.6, "mean_absolute_difference_as_percent_of_the_mean_size": 61.9, "mean_absolute_difference_in_changes_between_members_as_percent_of_their_mean_size": null}}}, {"quantity": "the gap, in eV", "methods_and_checks": ["DFT in VASP at 0 K, in small ordered cells, from structures that the learned potential PET-MAD proposed. Each functional has its own relaxations, but for the hybrids and any G₀W₀, which are on the r²SCAN+rVV10 structures. Of the checks against measurements that bear on such cells, HSE06 passed 1 and missed none, as the members' records say. A doped cell is one arrangement in one shape of cell, either of which can decide the sign of a change."], "members": [{"member": "Mo", "note": "As the cell repeats, its added Mo and Y atoms form endless rows of sites under 4 Å apart. The anatase cell ends in another form in the LDA than in r²SCAN+rVV10 and PBEsol, so their values are for different structures, in which some distances differ by about 0.6 Å or more, even at one volume. Its own record lists a doubt.", "r²SCAN+rVV10": 2.41, "PBEsol": 2.08, "LDA": 2.09, "HSE06": 3.44, "dielectric-dependent hybrid": 3.48}, {"member": "W", "note": "As the cell repeats, its added W and Y atoms form endless rows of sites under 4 Å apart. Its own record lists a doubt.", "r²SCAN+rVV10": 2.54, "PBEsol": 2.16, "LDA": 2.1, "HSE06": 3.66, "dielectric-dependent hybrid": 3.66}], "agreement": {"margin": 0.02, "all methods": {"on_each_member's_sign": {"agree": 2, "disagree": 0}, "on_each_pair's_order": {"agree": 0, "disagree": 0, "too_close_to_tell": 1}}, "PBEsol against r²SCAN+rVV10": {"on_each_member's_sign": {"agree": 2, "disagree": 0}, "on_each_pair's_order": {"agree": 1, "disagree": 0}, "mean_difference": -0.355, "mean_absolute_difference_as_percent_of_the_mean_size": 14.3, "mean_absolute_difference_in_changes_between_members_as_percent_of_their_mean_size": 38.5}, "LDA against r²SCAN+rVV10": {"on_each_member's_sign": {"agree": 2, "disagree": 0}, "on_each_pair's_order": {"agree": 0, "disagree": 0, "too_close_to_tell": 1}, "mean_difference": -0.38, "mean_absolute_difference_as_percent_of_the_mean_size": 15.4, "mean_absolute_difference_in_changes_between_members_as_percent_of_their_mean_size": 92.3}, "HSE06 against r²SCAN+rVV10": {"on_each_member's_sign": {"agree": 2, "disagree": 0}, "on_each_pair's_order": {"agree": 1, "disagree": 0}, "mean_difference": 1.07, "mean_absolute_difference_as_percent_of_the_mean_size": 43.4, "mean_absolute_difference_in_changes_between_members_as_percent_of_their_mean_size": 69.2}, "dielectric-dependent hybrid against r²SCAN+rVV10": {"on_each_member's_sign": {"agree": 2, "disagree": 0}, "on_each_pair's_order": {"agree": 1, "disagree": 0}, "mean_difference": 1.09, "mean_absolute_difference_as_percent_of_the_mean_size": 44.2, "mean_absolute_difference_in_changes_between_members_as_percent_of_their_mean_size": 38.5}}}]}